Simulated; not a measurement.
{"formula": "Zr3Ta2C5", "space_group": "R-3m", "property": "vacancy", "of": {"defect": "Zr vacancy", "site": ["Zr", "3a", 0, 0, 0], "charge": 0}, "method": {"name": "r²SCAN supercell, relaxed in a fixed cell", "program": "dft", "known_error": "In 25 pure metals the vacancy's energy was 0.3 eV from the measured one on average and up to 1.1 eV off; no alloy or metallic compound was checked, and of magnetic compounds only two oxides, whose O vacancies were 0.3 and 0.9 eV too high."}, "notes": ["It is in a supercell of 90 atoms that repeats every 9.7 Å.", "In the compound the chemical potential of Zr is at most its element's, and wherever it is lower, the vacancy costs less by as much.", "An element's sites are numbered in the order in which the structure lists them.", "The values leave out spin–orbit coupling."], "values": {"formation_energy_with_its_atom_put_in_its_element_eV": 6.11, "the_same_with_no_atom_moved_eV": 6.82, "element_as": "ω-Zr (space group P6/mmm, lower in r²SCAN than its usual form)", "change_of_net_moment_muB": 0.0}, "structure": {"cell": {"a": 3.25, "c": 39.999}, "sites": [["Zr", "3a", 0, 0, 0], ["Zr", "6c", 0, 0, 0.2008], ["Ta", "6c", 0, 0, 0.3995], ["C", "3b", 0, 0, 0.5], ["C", "6c", 0, 0, 0.0972], ["C", "6c", 0, 0, 0.2984]], "relaxed_in": "r²SCAN", "starting_structure": "a calculated one, made by putting other elements into a structure from the Materials Project or the Crystallography Open Database and relaxing it with the learned potential PET-OMat"}, "ground_state": {"method": "r²SCAN", "program": "dft", "energy_above_hull_meV_per_atom": 6, "magnetic_order": "none"}, "notes_on_the_results": {"notes": ["Of the sites that DFT relaxed, the cheapest is Zr1. The energy with no atom moved is rough, since it adds the gain by relaxing as found on the relaxation's coarser k-points.", "Relaxing moves the nearest atoms: 6 C by 0.06 Å outwards.", "The final run's finer k-points raised the vacancy's energy by 0.14 eV, which is included. A learned potential (PET-OMat) gave DFT its first guesses, and found no other low minimum by pushing the atoms around this vacancy. Four further starting structures for DFT had two opposite C inside the vacancy as a dimer, which published calculations find lowest in rock-salt carbides of Ti, Zr, Hf and V, though not of Nb or Ta (Smirnova et al., arXiv:2310.04841). Those gave no lower form. Also relaxed: Zr2 from its first guess, 1.20 eV higher (its largest move is C's 0.10 Å); Zr2 from a starting structure with a dimer, 3.29 eV higher (its largest move is C's 2.50 Å and its shortest new contact is C–C at 1.50 Å); Zr2 from a starting structure with a dimer, 3.43 eV higher (its largest move is C's 2.56 Å and its shortest new contact is C–C at 1.50 Å); Zr1 from a starting structure with a dimer, 4.06 eV higher; Zr1 from a starting structure with a dimer, 4.12 eV higher. That comparison is only on the relaxation's coarser k-points."]}, "run_times": {"this_property": ["The learned potential PET-OMat, relaxations of a supercell with a vacancy (89 atoms, 2 defect positions): 29 s on 16 vCPUs (AMD EPYC).", "r²SCAN relaxation in a fixed cell, 7 runs (18 k-points): from 28 s (90 atoms, 4 steps) to 78 s (89 atoms, 8 steps) on 16 vCPUs (AMD EPYC), summing to 5.7 min.", "r²SCAN single point, 15 runs (89 atoms): from 28 s (18 k-points) to 2.2 min (144 k-points) on 16 vCPUs (AMD EPYC), summing to 17 min.", "r²SCAN single point, 2 runs (10 atoms): 9 s (162 k-points) and 32 s (1,296 k-points) on 4 vCPUs (AMD EPYC).", "Together these used 6.2 vCPU-hours.", "Its runs, timed or not, include those on the perfect crystal, but not any shared ones behind its element's energy."]}}